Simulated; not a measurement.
{"formula": "Ca2N", "space_group": "R-3m", "property": "relaxed structure and ground state", "method": {"name": "PBE", "program": "dft", "in_general": "The crystal is relaxed with density functional theory in a plane-wave PAW code, using PBE, a GGA functional, with spin. DFT starts from a learned potential's guess (PET-MAD or PET-OMat) where that lies near the starting structure, and from the starting structure too where the guess goes far. A few collinear magnetic orders are tried wherever a moment survives, and the relaxation keeps the starting symmetry unless such an order lowers it. All this is at 0 K, for perfectly ordered crystals, without zero-point energy, spin–orbit coupling, a Hubbard U or long-range dispersion forces."}, "structure": {"cell": {"a": 3.604, "c": 19.256}, "sites": [["Ca", "6c", 0, 0, 0.2683], ["N", "3a", 0, 0, 0]], "relaxed_in": "PBE", "starting_structure": "a measured one from the Crystallography Open Database", "before_relaxation": {"space_group": "R-3m", "cell": {"a": 3.627, "c": 18.972}, "sites": [["Ca", "6c", 0, 0, 0.2663], ["N", "3a", 0, 0, 0]]}}, "values": {"volume_Å3_per_atom": 24.07, "density_g_per_cm3": 2.17, "formation_energy_eV_per_atom": -0.747, "band_gap_eV": 0.0, "magnetic_order": "none"}, "measured": ["Measured at 298 K: a = 3.627 Å and c = 18.972 Å (Baker et al., Acta Crystallographica E, 2001; COD 2200084). The relaxed volume is 0.2% larger. In the measured cell, the relaxed fractional coordinates put every atom within 0.04 Å of its measured place."], "notes_on_the_results": {"notes": ["Relaxed Ca₂N: space group R-3m, 3 atoms in the primitive cell, 24.07 Å³ per atom, 2.17 g/cm³", "Neighbours: Ca has 3 N at 2.43 Å [CaN₃, with angles of 96°]. N has 6 Ca at 2.43 Å [NCa₆ octahedron, angles 84 to 96°]. The shortest Ca–Ca distance is 3.26 Å.", "The strongest bonds, judged by their lengths, form layers, and the shortest contact between those is Ca–Ca at 4.43 Å.", "Formation energy: −0.747 eV per atom, from fcc Ca (space group Fm-3m) and N₂ molecules.", "Magnetism: no moments survive from a start with parallel spins. The first, coarse run had moments, which died in the relaxation.", "Band gap (PBE): none, so it is a metal. The density of states at the Fermi level, averaged over about 0.1 eV, is 0.30 per eV per atom."]}, "run_times": {"this_calculation": ["PBE single point, 3 runs (3 atoms): from 4 s (196 k-points, spin-polarised) to 6 s (500 k-points, spin-polarised, light settings) on 4 vCPUs (AMD EPYC), summing to 15 s.", "PBE relaxation, 2 runs (3 atoms): 7 s (578 k-points, spin-polarised, 6 steps) and 11 s (2,916 k-points, 5 steps) on 4 vCPUs (AMD EPYC).", "PBE single point with band energies (3 atoms, 722 k-points, bands at 300 k-points): 8 s on 4 vCPUs (AMD EPYC).", "Together these used 2.7 vCPU-minutes."]}}